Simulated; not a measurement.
{"material": "amorphous Ta₆₄Hf₂₇Si₉ oxide", "family": "optical oxide films and glasses", "design": {"base": "Ta", "second": "Hf", "second_percent": 27, "third": "Si", "third_percent": 9, "fourth": null, "fourth_percent": 0}, "nominal_atomic_percent": {"Hf": 8.13, "O": 69.88, "Si": 2.71, "Ta": 19.28}, "method": "One cell of this glass, which learned potentials quenched from the melt and DFT then relaxed. One cell's values scatter about the glass's. Springs kept the hot anions from pairing. So fast a quench leaves more disorder than a real glass has, and the composition may really crystallise or unmix. VASP then calculated the cells in r²SCAN+rVV10 at one k-point, without spin. A cell counts as relaxed if no force is over 0.15 eV/Å. A learned potential proposes how the ions follow a strain or a field, and directions in which it slides are pinned. That can leave one cell's modulus a fifth too high. The moduli are Voigt's averages, an upper bound. Neighbours are counted within 1.32 times the cation's usual distance to its three nearest anions, and their means are over the cations. The mean bond length averages each kind of bond's median. The formation energy is from the elements' crystals and molecules, whose runs had their own cutoff and k-meshes, with no correction. The electrons' responses are plain r²SCAN's. The spectrum is of independent electrons on a finer mesh, with the empty bands raised by HSE06's shift. Tauc's line is fitted where α is 30,000 to 200,000 per cm, and no gap is given where it ends well below the cells' lowest transitions. The index is at 633 nm, from ε∞ in a finite field, with that spectrum's dispersion.", "check_against_measurements": {"summary": "Against measurements on dense films and bulk glasses of oxides and oxynitrides, this method's mean error, and its root-mean-square error in a change, were: density 1% low and 5% (45 cases); Young's modulus 18% low and 21% (29 cases); index 1% high and 3% (34 cases); dielectric constant κ 3% low and 37% (76 cases); Tauc gap 13% low and 23% (31 cases, and 1 with no value). Over amorphous materials of all sorts, they were 1% high and 2% for 50 bond lengths, and 1% high and 13% for 53 coordination numbers. No formation energy or thermal conductivity was compared.", "properties": {"density": {"bar": "met", "least_change_taken_as_resolved": "12%"}, "Young's modulus": {"bar": "missed, with an error in a change of 21% (23% among films), against a bar of 11% and 64% for predicting no change", "least_change_taken_as_resolved": "26%"}, "refractive index": {"bar": "missed, with an error in a change of 4.1% among films, against a bar of 3.5% and 19% for predicting no change", "least_change_taken_as_resolved": "7%"}, "dielectric constant κ": {"bar": "missed, with an error in a change of 37% (45% among films), against a bar of 15% and 90% for predicting no change", "least_change_taken_as_resolved": "57%"}, "Tauc gap": {"bar": "missed, with an error in a change of 23%, against a bar of 9% and 39% for predicting no change", "least_change_taken_as_resolved": "26%"}, "mean bond length": {"bar": "missed, with an error in a change of 2.7% among films, against a bar of 2% and 22% for predicting no change", "least_change_taken_as_resolved": "4%"}, "mean coordination number": {"bar": "missed, with an error in a change of 13% (15% among films), against a bar of 10% and 69% for predicting no change", "least_change_taken_as_resolved": "17%"}}}, "atoms_in_the_cell": {"Hf": 9, "O": 72, "Si": 2, "Ta": 20}, "density_g_per_cm3": 7.677, "youngs_modulus_gpa": 92.28, "mean_coordination": 5.742, "mean_bond_length_angstrom": 1.997, "formation_energy_ev_per_atom": -3.194, "static_dielectric_constant": 15.943, "refractive_index": 2.051, "tauc_gap_ev": 4.755, "bulk_modulus_gpa": 77.58, "shear_modulus_gpa": 35.444, "electronic_dielectric_constant": 4.052, "hse06_gap_between_levels_at_gamma_ev": 4.876, "failures": [], "structure_from_the_learned_potential": {"cubic_cell_side_angstrom": 11.2, "positions_angstrom": {"Hf": [[1.743, 7.374, 2.411], [6.071, 9.998, 4.265], [10.925, 9.485, 10.973], [7.848, 3.026, 11.175], [8.581, 10.95, 1.786], [7.699, 8.272, 10.611], [2.821, 5.289, 10.898], [1.805, 6.137, 5.341], [8.896, 2.791, 2.994]], "O": [[8.672, 6.825, 1.074], [10.626, 7.012, 8.112], [0.704, 5.951, 1.063], [6.511, 4.647, 0.248], [4.358, 5.354, 9.755], [7.075, 3.288, 2.197], [2.518, 9.246, 8.276], [0.074, 9.277, 8.905], [10.749, 5.519, 5.829], [1.904, 9.282, 3.616], [8.521, 3.705, 4.727], [5.064, 8.471, 5.58], [9.263, 9.239, 2.875], [4.803, 8.633, 3.035], [0.602, 10.864, 6.841], [5.642, 6.239, 2.48], [3.133, 10.409, 5.949], [1.537, 5.903, 7.49], [10.213, 7.658, 10.663], [3.165, 6.848, 3.891], [6.831, 3.062, 6.726], [4.024, 4.168, 0.987], [6.83, 10.85, 2.667], [6.915, 8.505, 1.434], [0.358, 2.641, 0.654], [6.544, 5.534, 5.039], [4.215, 2.936, 6.16], [7.742, 10.498, 5.331], [8.8, 1.655, 1.224], [4.008, 9.327, 0.477], [9.146, 0.89, 3.707], [9.043, 6.294, 3.766], [10.705, 4.973, 9.751], [4.731, 3.758, 3.684], [4.021, 0.381, 10.445], [1.831, 3.779, 10.109], [0.384, 0.968, 9.523], [1.924, 6.977, 9.918], [7.865, 6.515, 9.547], [8.248, 9.019, 8.725], [6.361, 9.885, 10.205], [7.448, 1.042, 8.664], [8.903, 9.87, 0.07], [8.292, 6.932, 6.517], [2.127, 3.427, 2.636], [6.448, 1.55, 11.012], [2.644, 1.017, 7.861], [0.672, 6.609, 3.794], [9.279, 1.358, 6.641], [10.684, 3.578, 2.944], [9.271, 4.328, 0.746], [9.855, 9.37, 6.211], [0.028, 10.644, 4.392], [5.827, 7.211, 10.809], [4.097, 5.743, 5.775], [9.409, 2.645, 9.672], [3.35, 6.825, 1.16], [9.135, 4.386, 7.327], [0.763, 1.341, 2.914], [0.369, 3.246, 7.986], [5.133, 0.502, 7.881], [7.184, 3.715, 9.284], [5.93, 5.384, 7.754], [2.705, 1.402, 4.816], [0.813, 8.868, 1.393], [5.259, 0.405, 5.075], [6.958, 7.989, 4.08], [2.561, 11.164, 1.603], [1.839, 4.151, 5.272], [10.738, 10.956, 1.3], [1.384, 8.05, 6.224], [1.74, 10.309, 10.525]], "Si": [[0.687, 2.798, 2.231], [3.103, 10.637, 0.164]], "Ta": [[5.848, 0.349, 9.714], [0.197, 2.791, 9.958], [4.97, 7.934, 1.234], [0.935, 10.711, 2.526], [1.346, 7.759, 8.391], [5.535, 4.451, 6.244], [10.963, 4.955, 7.75], [2.998, 3.116, 4.315], [9.257, 8.184, 7.49], [1.493, 9.786, 5.488], [5.512, 4.404, 2.01], [6.281, 5.467, 9.678], [8.252, 7.725, 2.731], [5.072, 7.045, 4.498], [9.44, 11.156, 5.405], [8.867, 5.401, 5.402], [1.514, 10.952, 8.525], [10.232, 5.872, 0.227], [8.218, 2.524, 7.917], [4.067, 0.934, 6.403]]}}, "structure_relaxed_by_dft": {"cubic_cell_side_angstrom": 11.164, "positions_angstrom": {"Hf": [[1.743, 7.353, 2.391], [6.047, 9.998, 4.243], [10.885, 9.473, 10.918], [7.804, 3.014, 11.144], [8.558, 10.944, 1.783], [7.687, 8.23, 10.586], [2.811, 5.23, 10.884], [1.781, 6.108, 5.306], [8.899, 2.833, 2.963]], "O": [[8.678, 6.838, 1.073], [10.632, 6.934, 8.106], [0.724, 5.9, 1.043], [6.474, 4.636, 0.252], [4.342, 5.296, 9.737], [7.04, 3.254, 2.197], [2.485, 9.221, 8.24], [0.017, 9.224, 8.808], [10.722, 5.496, 5.808], [1.898, 9.244, 3.598], [8.476, 3.707, 4.702], [5.031, 8.471, 5.584], [9.25, 9.239, 2.885], [4.775, 8.624, 3.021], [0.576, 10.879, 6.776], [5.644, 6.237, 2.473], [3.108, 10.369, 5.945], [1.569, 5.845, 7.461], [10.236, 7.616, 10.615], [3.146, 6.822, 3.87], [6.781, 3.052, 6.714], [4.013, 4.117, 1.004], [6.796, 10.844, 2.645], [6.884, 8.479, 1.435], [0.35, 2.648, 0.662], [6.545, 5.56, 5.042], [4.174, 2.926, 6.155], [7.731, 10.477, 5.292], [8.79, 1.669, 1.214], [3.966, 9.282, 0.46], [9.134, 0.921, 3.678], [9.013, 6.288, 3.756], [10.67, 4.905, 9.721], [4.745, 3.799, 3.737], [3.987, 0.391, 10.394], [1.834, 3.728, 10.063], [0.319, 0.906, 9.518], [1.938, 6.922, 9.894], [7.9, 6.451, 9.558], [8.222, 8.997, 8.722], [6.33, 9.84, 10.209], [7.426, 1.02, 8.643], [8.873, 9.818, 0.088], [8.334, 6.94, 6.539], [2.162, 3.41, 2.62], [6.421, 1.535, 11.004], [2.607, 1.044, 7.845], [0.649, 6.589, 3.756], [9.251, 1.384, 6.611], [10.694, 3.621, 2.967], [9.213, 4.316, 0.809], [9.85, 9.349, 6.174], [0.025, 10.608, 4.351], [5.811, 7.187, 10.745], [4.068, 5.733, 5.757], [9.357, 2.63, 9.648], [3.352, 6.774, 1.158], [9.104, 4.36, 7.301], [0.744, 1.347, 2.906], [0.362, 3.179, 7.957], [5.105, 0.476, 7.861], [7.133, 3.692, 9.249], [5.915, 5.395, 7.708], [2.68, 1.384, 4.794], [0.8, 8.85, 1.384], [5.238, 0.436, 5.055], [6.929, 7.99, 4.079], [2.562, 11.149, 1.588], [1.799, 4.12, 5.259], [10.713, 10.949, 1.254], [1.363, 7.999, 6.201], [1.72, 10.249, 10.474]], "Si": [[0.702, 2.811, 2.236], [3.079, 10.603, 0.149]], "Ta": [[5.83, 0.336, 9.69], [0.185, 2.757, 9.929], [4.959, 7.904, 1.214], [0.931, 10.683, 2.502], [1.361, 7.686, 8.351], [5.504, 4.441, 6.198], [10.944, 4.907, 7.711], [2.999, 3.109, 4.322], [9.304, 8.198, 7.52], [1.47, 9.741, 5.46], [5.505, 4.388, 2.019], [6.264, 5.444, 9.625], [8.229, 7.729, 2.734], [5.055, 7.056, 4.483], [9.43, 11.144, 5.372], [8.827, 5.405, 5.396], [1.48, 10.916, 8.474], [10.203, 5.836, 0.217], [8.189, 2.512, 7.885], [4.035, 0.932, 6.395]]}}, "run_times": ["melt and quench on the learned potential PET-MAD-S 1.6 (with VASP's single points, to correct its pressure), 6 runs (96 to 103 atoms): 7,279 to 9,492 s each on 4 vCPUs (AMD EPYC).", "r²SCAN+rVV10 relaxation in VASP, 6 runs (96 to 103 atoms): 554 to 2,420 s each on 16 vCPUs (AMD EPYC, Intel Xeon).", "r²SCAN response to a field in VASP, 4 runs (96 to 103 atoms): 826 to 3,635 s each on 16 vCPUs (AMD EPYC, Intel Xeon).", "r²SCAN+rVV10 force constants in VASP, 4 runs (96 to 103 atoms): 543 to 833 s each on 16 vCPUs (AMD EPYC, Intel Xeon).", "r²SCAN+rVV10 elastic constants in VASP, 6 runs (96 to 103 atoms): 923 to 1,409 s each on 16 vCPUs (AMD EPYC, Intel Xeon).", "HSE06 levels in VASP, 4 runs (96 to 103 atoms): 147 to 314 s each on 16 vCPUs (AMD EPYC, Intel Xeon).", "r²SCAN optical spectrum in VASP, 4 runs (96 to 103 atoms): 654 to 1,137 s each on 16 vCPUs (AMD EPYC, Intel Xeon)."]}